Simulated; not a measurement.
{"formula": "SrYbAl3O7", "space_group": "Cmm2", "property": "electric field gradients and quadrupole couplings", "method": {"name": "r²SCAN", "program": "dft", "known_error": "In our tests on 74 crystals, none a known magnet or with a U, 83 quadrupole couplings lay typically 10% from the measured ones, but small ones can be far off, and in four salts with nearly degenerate d orbitals Fe's Mössbauer splittings were mostly 1.6 to 3 times too large."}, "notes": ["The gradients are for atoms at rest. Vzz is the tensor's principal value of largest size. A coupling is the size of eQVzz/h, for the isotope's tabulated quadrupole moment Q (Stone, IAEA, INDC(NDS)-0833, 2021). A site's number counts its element's sites in the structure's order.", "Spin–orbit coupling is left out, which can move the gradients at and beside Yb. In our tests it moved some heavy elements' by next to nothing, and Bi's in Bi₂Se₃ by over half.", "The gradients are those of the magnetic state, whose order, uneven filling of the orbitals or slight distortion can give a site a gradient or an asymmetry that the structure's symmetry forbids. Where it makes a site's atoms differ, the largest is given. An NQR line leaves out the hyperfine field of that order, which would split it.", "The remaining notes are on the crystal's structure and ground state.", "r²SCAN binds trivalent Yb too weakly, by about 0.6 eV for each Yb atom beyond its usual error, and divalent YbCl₂ by 0.4, in our tests against measurement. It also puts Yb's filled 4f levels too high, which narrows the gap of a compound of divalent Yb or closes it.", "Beside the open 4f shell of trivalent Ce, Eu or Yb, the gap in r²SCAN usually opens at the 4f levels, and was 4 to 8 times too narrow in our tests on five oxides.", "With spin–orbit coupling a gap in r²SCAN is usually too narrow, so it needn't be nearer the real one than the gap without.", "r²SCAN can choose the wrong magnetic order, or give one to a crystal that really has none."], "caution": "Some of these results are doubtful; see the notes after them.", "structure": {"cell": {"a": 10.825, "b": 11.128, "c": 5.103}, "sites": [["Sr", "4e", 0, 0.1612, 0], ["Yb", "4d", 0.3418, 0, 0.031], ["Al", "4c", 0.25, 0.25, 0.4964], ["Al", "4d", 0.1518, 0, 0.4699], ["Al", "4e", 0, 0.3609, 0.55], ["O", "2a", 0, 0, 0.3622], ["O", "2b", 0, 0.5, 0.7153], ["O", "4d", 0.167, 0, 0.8062], ["O", "4e", 0, 0.3766, 0.2093], ["O", "8f", 0.1249, 0.2873, 0.6926], ["O", "8f", 0.2225, 0.1213, 0.3003]], "relaxed_in": "r²SCAN", "starting_structure": "a guess, made by putting other elements into another crystal's structure, and relaxing or resizing it with learned potentials"}, "values": {"sites": {"Sr": {"Vzz_1e21_V_per_m2": -7.87, "asymmetry": 0.68, "isotope": "87Sr", "quadrupole_coupling_size_MHz": 58.0, "highest_NQR_line_MHz": 9.3}, "Yb": {"Vzz_1e21_V_per_m2": null}, "Al1": {"Vzz_1e21_V_per_m2": -1.28, "asymmetry": 0.29, "Vzz_axis": "at 41° to its shortest bond (to O)", "isotope": "27Al", "quadrupole_coupling_size_MHz": 4.55, "highest_NQR_line_MHz": 1.34}, "Al2": {"Vzz_1e21_V_per_m2": -2.01, "asymmetry": 0.58, "Vzz_axis": "towards a neighbouring O", "isotope": "27Al", "quadrupole_coupling_size_MHz": 7.11, "highest_NQR_line_MHz": 2.02}, "Al3": {"Vzz_1e21_V_per_m2": -1.55, "asymmetry": 0.81, "Vzz_axis": "at 57° to its shortest bond (to O)", "isotope": "27Al", "quadrupole_coupling_size_MHz": 5.51, "highest_NQR_line_MHz": 1.5}, "O1": {"Vzz_1e21_V_per_m2": 1.92, "asymmetry": 0.21, "isotope": "17O", "quadrupole_coupling_size_MHz": 1.19, "highest_NQR_line_MHz": 0.353}, "O2": {"Vzz_1e21_V_per_m2": -0.34, "asymmetry": 0.81, "isotope": "17O", "quadrupole_coupling_size_MHz": 0.211, "highest_NQR_line_MHz": 0.058}, "O3": {"Vzz_1e21_V_per_m2": -0.66, "asymmetry": 0.81, "isotope": "17O", "quadrupole_coupling_size_MHz": 0.411, "highest_NQR_line_MHz": 0.112}, "O4": {"Vzz_1e21_V_per_m2": -1.68, "asymmetry": 0.73, "isotope": "17O", "quadrupole_coupling_size_MHz": 1.04, "highest_NQR_line_MHz": 0.288}, "O5": {"Vzz_1e21_V_per_m2": -2.0, "asymmetry": 0.33, "isotope": "17O", "quadrupole_coupling_size_MHz": 1.24, "highest_NQR_line_MHz": 0.364}, "O6": {"Vzz_1e21_V_per_m2": -2.39, "asymmetry": 0.64, "isotope": "17O", "quadrupole_coupling_size_MHz": 1.48, "highest_NQR_line_MHz": 0.415}}}, "ground_state": {"method": "r²SCAN", "program": "dft", "energy_above_hull_meV_per_atom": 39, "magnetic_order": "ferromagnetic", "kind_of_order_is_decided_in_this_method": false}, "notes_on_the_results": {"notes": ["In 10²¹ V/m², Vzz comes out as −28.0 (asymmetry 0.51) at Yb. That isn't given as a value, since the f shell may be partly filled, and this calculation can't be relied on for which of its orbitals are filled.", "By Löwdin's projections, Al1's p orbital along the axis of Vzz holds 0.40 electrons, and the two across it 0.40 each on average; Al2's p orbital along the axis of Vzz holds 0.43 electrons, and the two across it 0.40 each on average; Al3's p orbital along the axis of Vzz holds 0.43 electrons, and the two across it 0.40 each on average. These counts move charge from anions to cations, so they compare only between sites with like neighbours, and to about 0.03 electron. In our tests an imbalance of under 0.2 electron followed the gradient poorly.", "Where the asymmetry is near 1, Vzz's sign and axis say little.", "The remaining notes are on the crystal's structure and ground state.", "The magnetic order is undecided, since the lowest states are too close to rank with confidence."]}, "run_times": {"this_property": ["r²SCAN single point with electric field gradients (24 atoms, 128 k-points, spin-polarised): 1.9 min on 16 vCPUs (Intel Xeon).", "r²SCAN single point (24 atoms, 128 k-points, spin-polarised): 2.2 min on 16 vCPUs (Intel Xeon).", "Together these used 66 vCPU-minutes."]}}